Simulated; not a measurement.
{"formula": "Ba2In7Sn", "space_group": "P-4m2", "property": "optical response and colour of a metal", "method": {"name": "r²SCAN", "program": "dft", "known_error": "In our tests on 21 metals, its reflectance near 633 nm missed the measured one by 4 percentage points in the median, but by 19 to 28 in copper, TiN and AuAl₂, and in an earlier test by 38 in VN."}, "notes": ["The spectrum is that of independent particles, without local fields or spin–orbit coupling. The free electrons' damping isn't calculated, but taken as 0.1 eV. The transitions between bands are smeared by 0.1 eV, and their lifetimes, which would smooth peaks and dips, are left out.", "A reflectance is a flat surface's at normal incidence, and the colour is that of its mirror reflection in daylight. They and ε are means over polarisations. The film is free-standing and has that mean ε, and the sunlight is AM1.5G. The sphere is far smaller than the wavelength, and a value for a range is a mean over photon energy. The dip is the lowest clear local minimum from 390 to 750 nm, and its place is only rough.", "The lowest plasmon is taken as the first energy at which ε₁ rises through zero with an ε₂ under 2, or under 5 if that zero is sharp. The strongest peak of energy loss can lie far higher. Over 8 eV ε₁ often grazes zero, so the plasmon can be many eV wide, and another zero could have counted. Its energy hasn't been tested against measurement.", "The remaining notes are on the crystal's structure and ground state.", "r²SCAN puts grey tin, the reference for Sn, about 0.1 eV per atom too far below white tin, the metal (against the real difference in Mehl et al., arXiv:2010.07168). So a metal's formation energy can be about 0.1 eV too high for each Sn atom, as our fit to measured intermetallics also finds, with a wide scatter. That changes its energy above the hull only where elemental Sn is a competing phase."], "structure": {"cell": {"a": 5.098, "c": 11.829}, "sites": [["Ba", "2g", 0, 0.5, 0.2504], ["In", "1a", 0, 0, 0], ["In", "1b", 0.5, 0.5, 0], ["In", "1c", 0.5, 0.5, 0.5], ["In", "2g", 0, 0.5, 0.6306], ["In", "2g", 0, 0.5, 0.8701], ["Sn", "1d", 0, 0, 0.5]], "relaxed_in": "r²SCAN", "starting_structure": "a calculated one from the Alexandria database"}, "values": {"unscreened_plasma_energy_of_free_electrons_eV": 4.59, "least_unscreened_plasma_energy_over_polarisations_eV": 1.89, "polarisation_of_plasmon_and_onset": "across c", "lowest_plasmon_eV": 10.51, "interband_onset_eV": null, "reflectance_percent": {"450 nm": 64, "550 nm": 59, "633 nm": 59, "650 nm": 59}, "permittivity_at_633_nm": {"ε1": -2.7, "ε2": 25}, "dip_in_reflectance": {"wavelength_nm": 580, "reflectance_percent": 59}, "interband_ε2": {"0.5 eV": 34, "0.75 eV": 33, "1 eV": 27, "1.25 eV": 29, "1.5 eV": 26, "2 eV": 24, "3 eV": 14, "5 eV": 4.0}, "plasmonic_quality_−ε1/ε2_at_633_nm": 0.11, "colour_CIELAB": {"L*": 82, "a*": 0, "b*": -3, "C*": 3}, "sunlight_absorbed_by_an_opaque_piece_percent": 37, "daylight_through_a_10_nm_film_percent": 18, "width_of_hyperbolic_range_eV": 0.0, "absorption_of_a_small_sphere_in_water_um2_per_um3": {"400 to 700 nm": 13, "700 to 1350 nm": 4.5}, "mean_interband_ε2_from_800_to_2500_nm": 30}, "ground_state": {"method": "r²SCAN", "program": "dft", "energy_above_hull_meV_per_atom": 7, "magnetic_order": "none"}, "notes_on_the_results": {"notes": ["The free electrons' plasma energy is 4.59 eV (5.5 across c and 1.9 along c). The plasmon is given for light polarised across c, where the crystal conducts best. With the transitions between bands, the lowest plasmon lies at 10.51 eV, where that polarisation's ε₁ rises through zero and ε₂, with the free electrons' part, is 0.26.", "For light polarised across c, the ε₂ of the transitions between bands is already over 1 at 0.3 eV, the lowest energy that is looked at, so no onset is given. A clear window, in which it stays under 1 just above the plasmon, is looked for only where the plasmon lies under 5 eV.", "At 633 nm, by axis, ε is −4.3 + 23i across c and 0.67 + 29i along c.", "The absorption of a small sphere of it in water has no strong, clear peak between 0.5 and 5 eV, but rises to 125 μm² per μm³ by 5 eV. The sphere's plasmon needs ε₁ near −3.5 and a small ε₂.", "From 0.52 eV to 2.12 eV, ε₁ is negative for one polarisation and positive for another. But to count as hyperbolic it has to be larger in size than ε₂ in both, and no such range is 0.05 eV wide. Within that stretch it comes nearest at 0.70 eV, where ε is −37 + 51i across c and 12 + 16i along c."]}, "run_times": {"this_property": ["r²SCAN single point with independent-particle optics (10 atoms, 196 k-points, 98-point k-mesh for the optics, 157 bands, k·p interpolation between the k-points): 1.9 min on 4 vCPUs (AMD EPYC)."]}}